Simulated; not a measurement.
{"formula": "Sr4Ir2In3", "space_group": "C2/m", "property": "relaxed structure and formation energy", "method": {"name": "r²SCAN", "program": "dft", "known_error": "On alloys and other crystals with few anions or none in our tests, it missed measured formation enthalpies by 0.05 eV per atom and volumes by 1.5% on average. Its competing phases and elements may have used any of our builds. Put on one zero, their energies agreed within 0.13 meV per atom in nine of ten, but about one magnetic run in fifty ended in another state."}, "notes": ["A learned potential took the relaxation's first steps, and DFT finished it. No distortion of lower symmetry was looked for, except any that an order of spins or orbitals brings, so the crystal may be unstable against one.", "The values with spin–orbit coupling rest on a further run, with no atom moved. All the others leave it out.", "The hull is built from a list of measured and predicted phases of these elements, in the same method. Most of those were relaxed by a learned potential and then loosely by DFT, which in a few left the potential's cell as it was.", "In our tests the cohesive energies of 22 transition metals missed by 0.4 eV per atom on average, and a compound carries its elements' errors in proportion.", "The states at the Fermi level are averaged over about 0.1 eV.", "A label such as Sr1 counts that element's sites, in the structure's order.", "The formation energy is relative to fcc Sr (ferromagnetic in r²SCAN, unlike the real metal; the moments lower that metal by about 8 meV per Sr atom), fcc Ir and tetragonal In.", "Our list of phases has no other structure of this formula, so none was compared."], "structure": {"cell": {"a": 17.018, "b": 4.284, "c": 7.799, "beta": 109.98}, "sites": [["Sr", "4i", 0.2251, 0, 0.1761], ["Sr", "4i", 0.4246, 0, 0.6359], ["Ir", "4i", 0.4085, 0, 0.0578], ["In", "2a", 0, 0, 0], ["In", "4i", 0.1023, 0, 0.7292]], "relaxed_in": "r²SCAN", "before_relaxation": {"source": "a calculated one from the Alexandria database", "space_group": "C2/m", "cell": {"a": 17.051, "b": 4.312, "c": 7.837, "beta": 110.16}, "sites": [["Sr", "4i", 0.2254, 0, 0.1753], ["Sr", "4i", 0.4238, 0, 0.6385], ["Ir", "4i", 0.4064, 0, 0.0588], ["In", "2a", 0, 0, 0], ["In", "4i", 0.1016, 0, 0.7233]]}}, "values": {"formation_energy_eV_per_atom": -0.42, "energy_above_hull_meV_per_atom": 82, "cohesive_energy_eV_per_atom": 3.6, "band_gap_eV": 0.0, "states_at_fermi_level_per_eV_per_atom": 0.57, "unenhanced_sommerfeld_coefficient_mJ_per_K2_per_mol_of_atoms": 1.35, "density_g_per_cm3": 6.71, "volume_Å3_per_atom": 29.68, "magnetic_order": "none", "formation_energy_with_spin_orbit_eV_per_atom": -0.412, "band_gap_with_spin_orbit_eV": 0.0, "states_at_fermi_level_with_spin_orbit_per_eV_per_atom": 0.57, "dimensions_of_bonding": 3, "is_polar": false, "nearest_neighbours_Å": {"Ir–In": 2.76, "Sr–Ir": 3.02}, "neighbours": {"Sr1": "3 Ir (2 at 3.20 and 1 at 3.54 Å), 4 In (1 at 3.40, 2 at 3.50 and 1 at 3.60 Å) and 5 Sr (2 at 3.80, 2 at 3.97 and 1 at 4.01 Å)", "Sr2": "2 Ir at 3.02 and 3.39 Å, 6 In (2 at 3.44, 2 at 3.47 and 2 at 3.57 Å) and 4 Sr (1 at 3.85, 2 at 3.97 and 1 at 4.01 Å)", "Ir": "4 In (2 at 2.76 and 2 at 2.77 Å), 5 Sr at 3.02 to 3.54 Å and 1 Ir at 3.53 Å", "In1": "4 Ir at 2.77 Å, 2 In at 3.16 Å and 6 Sr (4 at 3.44 and 2 at 3.60 Å) [distorted icosahedron]", "In2": "2 Ir at 2.76 Å (102° apart), 1 In at 3.16 Å and 7 Sr at 3.40 to 3.57 Å"}, "lowest_mixture_of_other_formulas": [{"formula": "SrIn", "space_group": "Fdd2", "share_of_atoms": 0.667, "formation_energy_eV_per_atom": -0.564, "structure_is_from": "the Materials Project"}, {"formula": "SrIr2", "space_group": "P4_132", "share_of_atoms": 0.333, "formation_energy_eV_per_atom": -0.379, "structure_is_from": "our own calculations"}], "energy_above_that_mixture_meV_per_atom": 82}, "notes_on_the_results": {"notes": ["No lower state came from starting with parallel or opposed spins."]}, "run_times": {"relaxation_and_ground_state": ["The learned potential PET-MAD, first guess at the structure, which DFT may not use (9 atoms): 14 s on 4 vCPUs (Intel Xeon).", "r²SCAN single point, 3 runs (9 atoms): from 13 s (128 k-points, light settings) to 31 s (36 k-points, spin-polarised) on 4 vCPUs (AMD EPYC), summing to 59 s.", "r²SCAN single point, 8 runs: from 10 s (9 atoms, 135 k-points, spin-polarised, light settings) to 21 s (18 atoms, 64 k-points, spin-polarised, light settings) on 16 vCPUs (AMD EPYC), summing to 1.9 min.", "r²SCAN relaxation, 2 runs (9 atoms): 18 s (160 k-points, 6 steps) and 20 s (405 k-points, 4 steps) on 16 vCPUs (AMD EPYC).", "r²SCAN single point with band energies (9 atoms, 200 k-points, bands at 278 k-points): 15 s on 16 vCPUs (AMD EPYC).", "r²SCAN single point with density of states (9 atoms, 80 k-points, 640-point k-mesh for the density of states): 16 s on 16 vCPUs (AMD EPYC).", "r²SCAN+SOC single point with density of states (9 atoms, 80 k-points, 640-point k-mesh for the density of states): 53 s on 16 vCPUs (AMD EPYC).", "Together these used 68 vCPU-minutes."]}}